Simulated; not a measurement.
{"formula": "Y5RhAu2", "space_group": "Pbam", "property": "Mössbauer parameters", "of": {"nucleus": "197Au"}, "method": {"name": "r²SCAN", "program": "dft", "known_error": "Those of linear gold(I) were 11 to 38% too small, and those of square-planar gold(III) up to 1.9 mm/s off, most of all where the measured one is near zero."}, "notes": ["Spin–orbit coupling is left out, which can move the gradients at and beside Au. In our tests it moved some heavy elements' by next to nothing, and Bi's in Bi₂Se₃ by over half.", "The line was fitted to shifts from −1.47 to +2.45 mm/s, so one outside that range may be further off."], "values": {"sites": {"Au": {"isomer_shift_mm_per_s": null, "quadrupole_splitting_mm_per_s": -3.01, "Vzz_1e21_V_per_m2": -27.6, "asymmetry": 0.43, "Vzz_axis": "along c"}}}, "structure": {"cell": {"a": 7.34, "b": 11.593, "c": 4.746}, "sites": [["Y", "2a", 0, 0, 0], ["Y", "4g", 0.153, 0.2962, 0], ["Y", "4h", 0.182, 0.5871, 0.5], ["Rh", "2c", 0, 0.5, 0], ["Au", "4h", 0.0674, 0.8383, 0.5]], "relaxed_in": "r²SCAN", "starting_structure": "a calculated one from the Alexandria database"}, "ground_state": {"method": "r²SCAN", "program": "dft", "energy_above_hull_meV_per_atom": 19, "magnetic_order": "none"}, "notes_on_the_results": {"notes": ["The parameters are for atoms at rest. Velocities are for the γ ray of 77.3 keV. The splitting has the sign of eQVzz, for the ground level's tabulated quadrupole moment Q of +547 mb (Stone, IAEA, INDC(NDS)-0833, 2021).", "At Au the isomer shift comes out as +6.45 mm/s.", "By Löwdin's projections in the DFT code, Au's d orbitals hold 9.56 electrons, and dxy + dx²−y² − (dxz + dyz)/2 − dz² is +0.02, with z along the axis of Vzz. These counts move charge from anions to cations, so they compare only between sites with like neighbours, and to about 0.03 electron. A positive imbalance makes Vzz more positive, but uneven p orbitals, which aren't counted, often outweigh it.", "The isomer shift is against a source in Pt, from the density at the nucleus by a straight line that is fitted to the measured shifts of 12 sites. It misses those by nearly a fifth of their range, so the shift isn't given as a value."]}, "run_times": {"this_property": ["r²SCAN single point with electric field gradients (16 atoms, 462 k-points): 3.8 min on 4 vCPUs (Intel Xeon).", "r²SCAN single point with electric field gradients on a coarser k-mesh as a check (16 atoms, 210 k-points): 57 s on 4 vCPUs (Intel Xeon).", "r²SCAN single point (16 atoms, 210 k-points): 28 s on 16 vCPUs (Intel Xeon).", "Together these used 26 vCPU-minutes."]}}